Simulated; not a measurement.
{"formula": "C8H19NO8", "space_group": "P-1", "property": "relaxed structure and formation energy", "method": {"name": "r²SCAN+rVV10", "program": "dft", "known_error": "On molecular and organic crystals with hydrogen in our tests, none with a Hubbard U, it put 14 formation energies 0.1 eV per atom below their measured enthalpies, and made volumes 5% too small, on average. Its competing phases and elements may have used any of our builds. Put on one zero, their energies agreed within 0.13 meV per atom in nine of ten, but about one magnetic run in fifty ended in another state."}, "notes": ["The hull is built from a list of measured and predicted phases of these elements, in the same method. Most of those were relaxed by a learned potential and then loosely by DFT, which in a few left the potential's cell as it was.", "The formation energy leaves out zero-point energy, which matters with so much hydrogen, and in our tests those of compounds rich in N–H bonds lay 0.06 to 0.19 eV per atom below their measured enthalpies.", "The cohesive energy is relative to free atoms, and not to free molecules.", "An organic compound can lie far above the hull and still keep, since its bonds change only over high barriers.", "The groups are judged by their atoms' distances, and leave out bonds to metals.", "A label such as C1 counts that element's sites, in the structure's order.", "The formation energy is relative to graphite, H₂ molecules, O₂ molecules and N₂ molecules.", "Our list of phases has no other structure of this formula, so none was compared.", "In a crystal of molecules, the gap in r²SCAN+rVV10 was typically 35 to 45% narrower than by G₀W₀ in our tests."], "values": {"formation_energy_eV_per_atom": -0.635, "energy_above_hull_meV_per_atom": 118, "cohesive_energy_eV_per_atom": 4.35, "band_gap_eV": 5.21, "gap_is_direct": false, "least_direct_gap_eV": 5.23, "density_g_per_cm3": 1.55, "volume_Å3_per_atom": 7.66, "magnetic_order": "none", "covalent_groups_of_non_metals_per_formula_unit": {"C4H5O6": 1, "C4H10N": 1, "H2O": 2}, "dimensions_of_bonding": 0, "is_polar": false, "nearest_neighbours_Å": {"H–O": 0.98, "H–N": 1.03, "C–H": 1.09, "C–O": 1.22}, "neighbours": {"C1 and C8": "2 O at 1.22 to 1.31 Å (125 to 126° apart) and 1 C at 1.51 to 1.53 Å", "C2 and C6": "2 H at 1.09 Å (110 to 111° apart), 1 N at 1.51 Å and 1 C at 1.52 Å (N–C–C 104 to 105°)", "C3 and C5": "1 H at 1.09 to 1.10 Å, 1 O at 1.41 Å and 2 C at 1.51 to 1.53 Å", "C4 and C7": "2 H at 1.09 Å (109° apart) and 2 C at 1.52 to 1.53 Å (C–C–C 103°)", "H1, H2, H7, H9, H10, H13, H15, H16, H18 and H19": "1 C at 1.09 to 1.10 Å", "H3 and H4": "1 N at 1.03 Å, facing 1 O at 1.84 Å (N–H···O 154°)", "H5, H6, H8, H11, H12 and H17": "1 O at 0.98 to 0.99 Å, facing 1 O at 1.75 to 1.81 Å (O–H···O 149 to 177°)", "H14": "1 O at 1.04 Å, facing 1 O at 1.48 Å (O–H···O 168°)", "O1, O2 and O8": "1 C at 1.22 to 1.27 Å", "O3, O6 and O7": "1 H at 0.99 to 1.04 Å and 1 C at 1.31 to 1.41 Å", "O4 and O5": "2 H at 0.98 Å (105° apart)", "N": "2 H at 1.03 Å (109° apart) and 2 C at 1.51 Å (C–N–C 108°)"}, "lowest_mixture_of_other_formulas": [{"formula": "H2O", "space_group": "R-3", "share_of_atoms": 0.583, "formation_energy_eV_per_atom": -1.067, "structure_is_from": "the Materials Project"}, {"formula": "C", "share_of_atoms": 0.222}, {"formula": "NH3·H2O", "space_group": "Pbca", "share_of_atoms": 0.194, "formation_energy_eV_per_atom": -0.675}], "energy_above_that_mixture_meV_per_atom": 118}, "structure": {"cell": {"a": 7.238, "b": 7.183, "c": 11.316, "alpha": 106.04, "beta": 100.61, "gamma": 93.93}, "sites": [["C", "2i", 0.0321, 0.0999, 0.3868], ["C", "2i", 0.0602, 0.5222, 0.8437], ["C", "2i", 0.2412, 0.0838, 0.3868], ["C", "2i", 0.2461, 0.6283, 0.9306], ["C", "2i", 0.2582, 0.977, 0.2527], ["C", "2i", 0.3134, 0.512, 0.7268], ["C", "2i", 0.3955, 0.5318, 0.8636], ["C", "2i", 0.4641, 0.9833, 0.2425], ["H", "2i", 0.0237, 0.386, 0.8637], ["H", "2i", 0.0582, 0.3923, 0.1553], ["H", "2i", 0.033, 0.5442, 0.6586], ["H", "2i", 0.06, 0.3202, 0.671], ["H", "2i", 0.0795, 0.0705, 0.9092], ["H", "2i", 0.2019, 0.6788, 0.4929], ["H", "2i", 0.2058, 0.8222, 0.2346], ["H", "2i", 0.2134, 0.0771, 0.1007], ["H", "2i", 0.2566, 0.6106, 0.0241], ["H", "2i", 0.2592, 0.7838, 0.9391], ["H", "2i", 0.2968, 0.0839, 0.9177], ["H", "2i", 0.2882, 0.3748, 0.4208], ["H", "2i", 0.2903, -0.0067, 0.4465], ["H", "2i", 0.2847, 0.051, 0.6678], ["H", "2i", 0.337, 0.65, 0.7063], ["H", "2i", 0.361, 0.3972, 0.6584], ["H", "2i", 0.4086, 0.6785, 0.4738], ["H", "2i", 0.407, 0.3878, 0.8772], ["H", "2i", 0.4652, 0.3817, 0.1043], ["O", "2i", 0.0182, 0.7344, 0.5774], ["O", "2i", 0.0778, 0.06, 0.6519], ["O", "2i", 0.1498, 0.0583, 0.1677], ["O", "2i", 0.2008, 0.1415, 0.9614], ["O", "2i", 0.2773, 0.6281, 0.4303], ["O", "2i", 0.3562, 0.2651, 0.4331], ["O", "2i", 0.4283, 0.0606, 0.6655], ["O", "2i", 0.4833, 0.9777, 0.8456], ["N", "2i", 0.1026, 0.4673, 0.7134]], "relaxed_in": "r²SCAN+rVV10", "before_relaxation": {"source": "a measured one from the Crystallography Open Database", "space_group": "P-1", "cell": {"a": 7.267, "b": 7.337, "c": 11.605, "alpha": 106.34, "beta": 101.09, "gamma": 93.8}, "sites": [["C", "2i", 0.0337, 0.0968, 0.382], ["C", "2i", 0.0607, 0.5293, 0.8332], ["C", "2i", 0.2414, 0.0814, 0.3825], ["C", "2i", 0.2458, 0.6234, 0.9218], ["C", "2i", 0.2604, 0.9722, 0.254], ["C", "2i", 0.3184, 0.5078, 0.7255], ["C", "2i", 0.3941, 0.5256, 0.8589], ["C", "2i", 0.4653, 0.9824, 0.2444], ["H", "2i", 0.0083, 0.4184, 0.8548], ["H", "2i", 0.033, 0.3785, 0.1652], ["H", "2i", 0.0466, 0.5298, 0.6579], ["H", "2i", 0.0699, 0.3362, 0.6722], ["H", "2i", 0.094, 0.089, 0.919], ["H", "2i", 0.209, 0.683, 0.486], ["H", "2i", 0.2101, 0.8348, 0.237], ["H", "2i", 0.2142, 0.0533, 0.1135], ["H", "2i", 0.2517, 0.6012, 0.0027], ["H", "2i", 0.263, 0.7629, 0.9339], ["H", "2i", 0.283, 0.098, 0.926], ["H", "2i", 0.2839, 0.3482, 0.4224], ["H", "2i", 0.2887, 0.0062, 0.4392], ["H", "2i", 0.3131, 0.0464, 0.671], ["H", "2i", 0.3519, 0.6285, 0.7077], ["H", "2i", 0.3686, 0.4024, 0.6712], ["H", "2i", 0.39, 0.677, 0.472], ["H", "2i", 0.4053, 0.3982, 0.8711], ["H", "2i", 0.4808, 0.3953, 0.1095], ["O", "2i", 0.0169, 0.7408, 0.5843], ["O", "2i", 0.0758, 0.0599, 0.653], ["O", "2i", 0.1518, 0.0439, 0.1658], ["O", "2i", 0.2003, 0.1428, 0.9631], ["O", "2i", 0.2752, 0.6325, 0.4378], ["O", "2i", 0.3539, 0.2618, 0.424], ["O", "2i", 0.4261, 0.0576, 0.6643], ["O", "2i", 0.4823, 0.9811, 0.8403], ["N", "2i", 0.1079, 0.4653, 0.7082]]}}, "measured": ["Measured at 120 K: a = 7.267 Å, b = 7.337 Å, c = 11.605 Å, α = 106.34°, β = 101.09° and γ = 93.80° (Crystal Structure Report Archive 587, 2008; COD 1519976). The relaxed volume is 4.6% smaller. In the measured cell, the relaxed fractional coordinates put every atom but H within 0.15 Å of its measured place, and every H within 0.31 Å. A measured place of H is often rough, above all where it was found with X-rays, which hardly see H and put it too near the atom that it is bonded to."], "notes_on_the_results": {"notes": ["DFT reaches this structure both by itself and after a learned potential has taken the relaxation's first steps. No distortion of lower symmetry was looked for, except any that an order of spins or orbitals brings, so the crystal may be unstable against one.", "The strongest bonds, judged by their lengths, form separate C₄H₅O₆, C₄H₁₀N and H₂O groups, and the shortest contact between those is H–O at 1.48 Å. That joins two of one kind of part, and not parts of different kinds. Between atoms other than H it is O–O at 2.51 Å.", "No moments survive from a start with parallel spins.", "The band gap is indirect, from a point near k = (0.31, −0.03, 0.1) to the zone-boundary point k = (0.5, 0.5, −0.5). The least direct gap lies at the zone-boundary point k = (0.5, 0.5, −0.5). Here k is in the reciprocal axes of the conventional cell."]}, "run_times": {"relaxation_and_ground_state": ["The learned potential PET-MAD, first guess at the structure, which DFT may not use (72 atoms): 39 s on 4 vCPUs (Intel Xeon).", "r²SCAN+rVV10 single point, 2 runs (72 atoms, spin-polarised): 15 s (24 k-points) and 16 s (18 k-points) on 16 vCPUs.", "r²SCAN+rVV10 relaxation, 3 runs (72 atoms): from 23 s (12 k-points, 10 steps) to 33 s (24 k-points, 12 steps) on 16 vCPUs (AMD EPYC), summing to 85 s.", "r²SCAN+rVV10 single point with band energies, 2 runs (72 atoms, 24 k-points): 18 s (bands at 38 k-points) and 31 s (bands at 108 k-points) on 16 vCPUs (AMD EPYC).", "Together these used 47 vCPU-minutes."]}}